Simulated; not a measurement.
{"formula": "AgMgZnF6", "space_group": "C2/c", "property": "Bader charges", "method": {"name": "r²SCAN, with Bader's analysis of the density", "program": "our DFT code", "known_error": "In our tests on over 100 crystals, our DFT code's and VASP's mean charges of an element differed by 0.01 e in the median, and by about 0.3 e at most, in perchlorates, where our DFT code's match a calculation with all the electrons."}, "notes": ["Sites are numbered by element in the order of the structure's list, and are given only where an element's atoms differ by 0.05 e or more.", "A Bader charge is not an oxidation state: in a salt it's usually smaller, and in an alloy it also counts how the atoms share the space.", "Our own script averages the atoms' charges, and gives any maximum of the density on a bond between two like atoms of a non-metal or metalloid to those atoms.", "The remaining notes are on the crystal's structure and ground state.", "r²SCAN can choose the wrong magnetic order, or give one to a crystal that really has none."], "caution": "The crystal's structure or ground state is in some doubt; see the notes after the results.", "values": {"mean_charges_e": {"Ag": 1.32, "Mg": 1.79, "Zn": 1.52, "F": -0.77}, "charges_of_unlike_sites_e": {"F1": -0.76, "F2": -0.75, "F3": -0.81}, "mean_basin_volumes_Å3": {"Ag": 15.6, "Mg": 4.4, "Zn": 8.6, "F": 13.9}}, "structure": {"cell": {"a": 5.16, "b": 9.247, "c": 9.407, "beta": 91.7}, "sites": [["Ag", "4a", 0, 0, 0], ["Mg", "4e", 0, 0.3504, 0.25], ["Zn", "4e", 0, 0.6827, 0.25], ["F", "8f", 0.1575, 0.4879, 0.8629], ["F", "8f", 0.1826, 0.1537, 0.869], ["F", "8f", 0.1876, 0.2019, 0.3577]], "relaxed_in": "r²SCAN", "starting_structure": "a calculated one from the Alexandria database"}, "ground_state": {"method": "r²SCAN", "program": "our DFT code", "energy_above_hull_meV_per_atom": 47, "magnetic_order": "antiferromagnetic"}, "notes_on_the_results": {"notes": ["The remaining notes are on the crystal's structure and ground state.", "The crystal's relaxation began in space group P-31c with 18 atoms in the primitive cell, and didn't keep that symmetry.", "Against the structure on which the magnetic orders were first compared, the lowest one's relaxation strains the crystal by up to 2.2% and shifts atoms by up to 0.24 Å.", "Without a U, the gap in r²SCAN of a compound with moments on an open d shell can be several times too narrow."]}, "run_times": {"this_property": ["Our DFT code, r²SCAN single point with Bader charges (36 atoms, 384 k-points, spin-polarised): 1.8 min on 16 vCPUs (AMD EPYC)."]}}